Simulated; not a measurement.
{"material": "Al(111) on HfO₂(101) (tetragonal zirconia structure)", "family": "metal films on ceramics with which they would react", "design": {"metal": "Al(111)", "substrate": "t-HfO2(101)"}, "interface": "Al(111) on HfO₂(101) (tetragonal zirconia structure)", "metal_structure": "fcc", "model": "A clean film on a clean face, at 0 K. It is strained to a common cell with at least six of its atoms to a layer, and never to a smaller one or a multiple of that, even where the two lattices match, so it usually meets the face at many different sites. The work of adhesion is the work to part them, or twice the metal's surface energy if that is less. The contact angle follows from it by the Young–Dupré equation.", "method": "r²SCAN+rVV10 with PAW at 450 eV, in the DFT code. The learned potential PET-MAD searched for the face's reconstruction and the film's placing, and DFT relaxed the lowest that it found, with the ceramic's lower half held and the film's outer layers rigid. There is no dipole correction. Each material's crystal and surface energy, and an insulator's band edges, were calculated once beforehand, and aren't among this design's timed runs.", "check_against_measurements": {"summary": "This method failed its check. On 45 pairs that would react, changes in the work of adhesion were 1.3 J/m² from those of liquid drops, mostly read at second hand, where 0.45 was allowed and predicting none gives 0.94. Under half of the large changes had the right sign. The drops' works were divided by 0.78, for temperature. A real drop lies on the products of its reaction, while this film lies on the unreacted crystal. The angle was not scored, and the height and any barrier are unchecked.", "properties": {}}, "known_limit": "The work to part is the strained film's, while the metal's surface energy is the unstrained one. The contact angle, the cap on the work of adhesion and any interface energy therefore mix the two, and may be biased where the strain changes the film's area by over 5%, as it does in this cell. The size of that bias wasn't calculated.", "work_of_adhesion_J_per_m2": 1.01, "work_to_part_J_per_m2": 1.01, "work_to_part_before_sides_relax_J_per_m2": 1.53, "work_to_part_by_PET_MAD_J_per_m2": 0.84, "contact_angle_degrees": 91, "metal_surface_energy_J_per_m2": 1.03, "ceramic_surface_energy_mean_of_both_faces_J_per_m2": 1.57, "first_layer_above_highest_ceramic_atom_angstrom": 2.15, "first_layer_to_nearest_ceramic_atom": {"Al–O": {"least_angstrom": 1.82, "mean_angstrom": 2.85}, "Al–Hf": {"least_angstrom": 3.23, "mean_angstrom": 3.47}}, "in_the_top_angstrom_of_a_cell_of_the_bare_face": "2 O and 2 Hf", "area_angstrom2": 44.9, "film_principal_strains": [-0.0276, -0.0437], "angle_as_laid_between_film_shortest_in_plane_bond_and_face_shortest_repeat_degrees": 19.4, "k_mesh": [4, 4, 1], "electron_barrier_with_HSE06_edges_eV": 2.08, "ceramic_HSE06_gap_on_its_mesh_eV": 6.36, "barrier_range_over_the_middle_atoms_eV": 0.53, "barrier_definition": "The bulk's HSE06 conduction edge, lined up on the electrostatic potential at the slab's middle atoms, less the slab's r²SCAN+rVV10 Fermi level. The range is the span of those atoms' line-ups. That span is between single sites of a thin, relaxed slab, and isn't the mean's error. In 173 test designs the innermost atoms alone moved the mean by at most about 0.25 eV.", "bulk_HSE06_and_r2SCAN_edges_seconds_on_16_CPUs": 11, "structure_relaxed_by_PET_MAD": {"cell_angstrom": [[0.0, -7.137, 0.0], [6.285, -3.569, 0.0], [0.0, 0.0, 28.395]], "elements": ["O", "O", "O", "O", "Hf", "Hf", "Hf", "Hf", "O", "O", "O", "O", "O", "O", "O", "O", "Hf", "Hf", "Hf", "Hf", "O", "O", "O", "O", "O", "O", "O", "O", "Hf", "Hf", "Hf", "Hf", "O", "O", "O", "O", "Al", "Al", "Al", "Al", "Al", "Al", "Al", "Al", "Al", "Al", "Al", "Al", "Al", "Al", "Al", "Al", "Al", "Al", "Al", "Al", "Al", "Al", "Al", "Al", "Al", "Al", "Al", "Al"], "positions_angstrom": [[5.249, -5.54, 5.5], [5.249, -9.108, 5.5], [1.784, -7.182, 5.749], [1.784, -3.613, 5.749], [4.037, -7.074, 6.448], [4.037, -3.506, 6.448], [0.816, -5.418, 6.359], [0.816, -1.849, 6.359], [3.204, -5.347, 7.045], [3.204, -8.916, 7.045], [5.906, -7.262, 7.266], [5.906, -3.693, 7.266], [1.049, -5.47, 8.417], [1.049, -1.901, 8.417], [3.782, -7.137, 8.719], [3.782, -3.569, 8.719], [6.078, -7.137, 9.303], [6.078, -3.569, 9.303], [2.936, -5.353, 9.303], [2.936, -1.784, 9.303], [5.231, -5.357, 9.986], [5.234, -8.921, 9.982], [1.685, -7.234, 10.194], [1.624, -3.748, 10.239], [3.136, -5.486, 11.463], [3.103, -1.996, 11.337], [5.735, -7.134, 11.738], [5.854, -3.559, 11.643], [1.771, -7.124, 12.222], [1.821, -3.59, 12.254], [5.039, -5.288, 12.238], [4.941, -8.918, 12.212], [0.924, -5.36, 12.845], [0.925, -1.816, 12.795], [3.516, -7.548, 13.295], [3.805, -3.61, 13.233], [4.155, -10.543, 15.055], [3.342, -7.776, 15.108], [2.404, -12.472, 16.006], [1.626, -9.889, 15.925], [6.912, -10.923, 15.85], [5.913, -15.565, 15.798], [5.14, -12.962, 15.81], [3.952, -11.924, 18.203], [3.055, -9.376, 18.22], [2.135, -6.848, 18.264], [1.232, -11.407, 18.262], [6.62, -12.437, 18.186], [5.716, -9.889, 18.173], [4.818, -14.49, 18.154], [3.625, -13.466, 20.592], [2.727, -10.917, 20.592], [1.829, -8.368, 20.592], [0.931, -5.819, 20.592], [6.319, -13.976, 20.592], [5.421, -11.427, 20.592], [4.523, -8.878, 20.592], [4.224, -10.408, 22.896], [3.326, -7.859, 22.896], [2.428, -12.447, 22.896], [1.53, -9.898, 22.896], [6.917, -10.917, 22.896], [6.019, -15.506, 22.896], [5.121, -12.957, 22.896]]}, "structure_relaxed_by_DFT": {"cell_angstrom": [[0.0, -7.137, 0.0], [6.285, -3.569, 0.0], [0.0, 0.0, 28.395]], "elements": ["O", "O", "O", "O", "Hf", "Hf", "Hf", "Hf", "O", "O", "O", "O", "O", "O", "O", "O", "Hf", "Hf", "Hf", "Hf", "O", "O", "O", "O", "O", "O", "O", "O", "Hf", "Hf", "Hf", "Hf", "O", "O", "O", "O", "Al", "Al", "Al", "Al", "Al", "Al", "Al", "Al", "Al", "Al", "Al", "Al", "Al", "Al", "Al", "Al", "Al", "Al", "Al", "Al", "Al", "Al", "Al", "Al", "Al", "Al", "Al", "Al"], "positions_angstrom": [[5.249, -5.54, 5.5], [5.249, -9.108, 5.5], [1.784, -7.182, 5.749], [1.784, -3.613, 5.749], [4.037, -7.074, 6.448], [4.037, -3.506, 6.448], [0.816, -5.418, 6.359], [0.816, -1.849, 6.359], [3.204, -5.347, 7.045], [3.204, -8.916, 7.045], [5.906, -7.262, 7.266], [5.906, -3.693, 7.266], [1.049, -5.47, 8.417], [1.049, -1.901, 8.417], [3.782, -7.137, 8.719], [3.782, -3.569, 8.719], [6.078, -7.137, 9.303], [6.078, -3.569, 9.303], [2.936, -5.353, 9.303], [2.936, -1.784, 9.303], [5.199, -5.345, 9.834], [5.232, -8.933, 9.878], [1.695, -7.218, 10.188], [1.623, -3.733, 10.218], [3.153, -5.437, 11.469], [3.152, -2.025, 11.295], [5.563, -7.109, 11.615], [5.809, -3.567, 11.611], [1.738, -7.1, 12.205], [1.918, -3.585, 12.228], [5.052, -5.288, 12.33], [4.95, -8.899, 12.254], [0.874, -5.305, 12.695], [0.918, -1.847, 12.626], [3.429, -7.599, 13.278], [3.799, -3.558, 13.237], [4.117, -10.488, 15.046], [3.268, -7.822, 15.079], [2.337, -12.469, 15.703], [1.483, -9.907, 15.628], [6.842, -10.927, 15.551], [5.911, -15.553, 15.503], [5.08, -12.959, 15.513], [3.918, -11.938, 17.906], [3.027, -9.406, 17.87], [2.107, -6.883, 17.941], [1.183, -11.441, 17.964], [6.575, -12.465, 17.905], [5.678, -9.918, 17.873], [4.774, -14.508, 17.835], [3.595, -13.515, 20.264], [2.698, -10.966, 20.264], [1.8, -8.417, 20.264], [0.902, -5.868, 20.264], [6.289, -14.025, 20.264], [5.391, -11.476, 20.264], [4.493, -8.927, 20.264], [4.194, -10.456, 22.567], [3.296, -7.907, 22.567], [2.398, -12.496, 22.567], [1.5, -9.947, 22.567], [6.888, -10.966, 22.567], [5.99, -15.554, 22.567], [5.092, -13.005, 22.567]]}, "notes_on_the_results": {"warnings": ["By PET-MAD's energies of known phases, these two would react, by 0.17 eV an atom. This is their contact before any new phase has grown."]}, "run_times": ["search of a film's placings with PET-MAD (64 atoms): 36 s on 16 vCPUs (Intel Xeon).", "r²SCAN+rVV10 relaxation of a slab, 5 runs (28 to 64 atoms): 36 to 378 s each on 16 vCPUs (AMD EPYC, Intel Xeon).", "r²SCAN+rVV10 levels of a slab (64 atoms): 110 s on 16 vCPUs (AMD EPYC)."]}